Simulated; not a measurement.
{"formula": "LiCoO2", "space_group": "R-3m", "property": "the electronic and static permittivities, Born charges and optical vibrations at Γ", "method": {"name": "the dielectric response, starting from the crystal as relaxed in r²SCAN+U (U = 2.3 eV on Co)", "program": "our DFT code", "run_in": "r²SCAN+U", "as_run": ["Our DFT code calculated the response to a field and the vibrations at Γ by perturbation theory in r²SCAN+U, for the relaxed crystal."], "by_quantity": ["birefringence: r²SCAN+U, of the electrons alone, at long wavelengths; in size", "refractive index: r²SCAN+U, of the electrons alone, at long wavelengths"], "in_general": "Perturbation theory gives the electronic permittivity and, except in most magnets, the Born charges. Where it can't take the ground state's functional, another stands in. Harmonic vibrations give the ions' part. Against measurements, r²SCAN's electronic permittivity was typically 5% off (HSE06's 2%), at worst 31% high or 66% low, and the top frequency 3%. Across 120 crystals, r²SCAN's static permittivity was typically 4% off below 20, and 21% above. Our DFT code gives the electrons' response and force constants. A repeat uses VASP. Our own scripts take slopes where runs give only forces or Berry phases, impose symmetry and sum rules, find the modes, and apply Gonze and Lee's formulas."}, "values": {"electronic_permittivity": 5.29, "static_permittivity": 12.3, "refractive_index": 2.3, "birefringence": 0.553, "lowest_optical_vibration_at_Γ_in_cm⁻¹": 248, "highest_vibration_at_Γ_without_the_longitudinal_shift_in_cm⁻¹": 616, "highest_vibration_at_Γ_with_the_longitudinal_shift_in_cm⁻¹": 712}, "structure": {"cell": {"a": 2.807, "c": 14.002}, "sites": [["Li", "3a", 0, 0, 0], ["Co", "3b", 0, 0, 0.5], ["O", "6c", 0, 0, 0.2398]], "relaxed_in": "r²SCAN+U (U = 2.3 eV on Co)", "starting_structure": "a measured one from the Crystallography Open Database"}, "notes_on_the_results": {"notes": ["Our DFT code calculated the response to a field and the vibrations at Γ by perturbation theory in r²SCAN+U, for the relaxed crystal.", "Electronic permittivity ε∞, with the ions held: 6.10 in the plane of a and b and 3.67 along c, with a mean of 5.29. Well below the gap and above the vibrations, the mean gives a refractive index of 2.300, and the birefringence is 0.553, with the lower index for a field along c.", "Born charges in e, as means over directions: Li +1.31 (principal values +1.13, +1.13 and +1.66), Co +2.33 (principal values +1.01, +2.98 and +2.98), O −1.82 (principal values −2.06, −2.06 and −1.34).", "Static permittivity, with the ions free and the cell held: 13.8 in the plane of a and b and 9.07 along c, with a mean of 12.3. Of the 6.96 that the ions add to the mean, 2.89 comes from the vibration at 248 cm⁻¹ (kinetic energy 93% Li), 2.28 from that at 559 cm⁻¹ (66% O and 34% Co) and 1.69 from that at 412 cm⁻¹ (88% Li and 12% O). The polar vibrations' mean frequency, weighted by what each adds and taken over inverse squares, is 329 cm⁻¹.", "Optical vibrations at Γ, without the longitudinal shift, in cm⁻¹: 248* (×2), 412*, 505 (×2), 559* (×2), 613, 616*. Those marked * are infrared-active. The lowest one's kinetic energy is 93% Li, and the highest one's 55% O and 39% Co. With the field that a long polar wave brings, the highest frequency in any direction is 712 cm⁻¹, and that vibration's kinetic energy is 67% O and 27% Co."]}, "run_times": {"this_calculation": ["Our DFT code, r²SCAN+U DFPT Γ-point phonons, permittivity and Born charges with their ground state (4 atoms, 500 k-points): 43 s on 4 vCPUs (AMD EPYC)."]}}